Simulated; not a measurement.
{"formula": "MnO2", "space_group": "Pbcn", "property": "a calculation that gave no result", "of": {"calculation": "magnetocrystalline anisotropy", "settings": {"functional": "r2SCAN", "self-consistent": false}}, "method": {"name": "magnetocrystalline anisotropy, for the crystal as relaxed in r²SCAN+U (U = 1.7 eV on Mn)", "program": "dft"}, "notes": ["The remaining notes are on the crystal's structure and ground state.", "In our tests on oxides, the gap in r²SCAN with a U missed measured ones by 0.5 eV on average, and was about as often too wide as too narrow.", "r²SCAN+U can choose the wrong magnetic order, or give one to a crystal that really has none."], "caution": "The crystal's structure or ground state is in some doubt; see the notes after the results.", "structure": {"cell": {"a": 4.285, "b": 5.309, "c": 4.81}, "sites": [["Mn", "4c", 0, 0.1419, 0.25], ["O", "8d", 0.2336, 0.114, 0.5791]], "relaxed_in": "r²SCAN+U (U = 1.7 eV on Mn)", "starting_structure": "a calculated one from the Open Quantum Materials Database"}, "ground_state": {"method": "r²SCAN+U", "program": "dft", "energy_above_hull_meV_per_atom": 18, "magnetic_order": "antiferromagnetic"}, "notes_on_the_results": {"notes": ["The anisotropy is not settled, since the spins' response to spin–orbit coupling comes out unstable. An unstable response may be the method's fault, or the calculated collinear order may be no minimum.", "The remaining notes are on the crystal's structure and ground state.", "The crystal lies 18 meV per atom above another structure of this formula, a measured one (COD 1514234) in space group P4_2/mnm."]}, "run_times": {"this_calculation": ["r²SCAN single point with force-theorem magnetic anisotropy, stopped by an error, 3 runs (12 atoms, 108 k-points, spin-polarised): 14 to 29 s each on 16 vCPUs, summing to 68 s."]}}